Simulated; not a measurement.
{"formula": "NiSe2", "space_group": "Pa-3", "property": "sound speeds, the Debye temperature, and rough estimates of the thermal conductivity", "method": {"name": "Christoffel's equation for sound, starting from the crystal as relaxed in vdW-DF-cx", "program": "VASP 6.6.1", "run_in": "vdW-DF-cx", "by_quantity": ["Debye temperature, longitudinal speed of sound, transverse speed of sound: vdW-DF-cx, from the elastic constants"], "in_general": "The elastic constants, from strained cells in the ground state's own method, give the speeds and the Debye temperature. Cahill's model gives the conductivity of a glass, and Slack's formula a rough one for the crystal, with no scattering calculated and the anharmonicity guessed from Poisson's ratio. In our test on 51 measured crystals, with r²SCAN's elastic constants, Slack's was typically off by a factor of 2.6, either way. The ground state's own program gives the stresses. Our own scripts fit the elastic constants to them, and apply the published formulas."}, "values": {"longitudinal_sound_speed_of_a_polycrystal_in_km/s": 4.91, "shear_sound_speed_of_a_polycrystal_in_km/s": 2.58, "Debye_mean_of_the_sound_speeds_in_km/s": 2.89, "highest_sound_speed_in_any_direction_in_km/s": 4.99, "lowest_sound_speed_in_any_direction_in_km/s": 2.51, "acoustic_impedance_of_a_polycrystal_in_MRayl": 35.1, "Debye_temperature_from_the_elastic_constants_in_K": 336, "least_lattice_thermal_conductivity_at_300_K_by_Cahill's_model_in_W/(m_K)": 0.78, "lattice_thermal_conductivity_at_300_K_by_Slack's_formula_in_W/(m_K)": null}, "structure": {"cell": {"a": 5.861}, "sites": [["Ni", "4a", 0, 0, 0], ["Se", "8c", 0.3732, 0.3732, 0.3732]], "relaxed_in": "vdW-DF-cx", "starting_structure": "a measured one from the Crystallography Open Database"}, "notes_on_the_results": {"notes": ["Sound, from the elastic constants by VASP's vdW-DF-cx: in a polycrystal 4.91 km/s lengthwise and 2.58 in shear, from a bulk modulus of 109 GPa, a shear modulus of 47.7 GPa and a density of 7.15 g/cm³. Its acoustic impedance is 35.1 MRayl.", "The three waves' speeds in km/s are 4.99, 2.51 and 2.51 along a. Over all directions they range from 2.51 to 4.99.", "Debye temperature: 336 K, from a mean speed of 2.89 km/s, which is over the single crystal's directions and weights the slowest waves most.", "Cahill's model gives 0.78 W/(m K) at 300 K for the conductivity that its lattice would have as a glass, which is roughly the least that it could have.", "In vdW-DF-cx it is a metal, whose electrons carry and scatter heat, so Slack's estimate is left out."]}, "run_times": {"this_calculation": ["The learned potential PET-OMat, finite-difference Hessian to precondition DFT's relaxation, 2 runs (12 atoms): 12 s each on 4 vCPUs (AMD EPYC).", "VASP, vdW-DF-cx relaxation in a fixed cell for the elastic constants, 2 runs (12 atoms, 10×10×10 k-mesh, 3 steps): 19 to 31 min each on 16 vCPUs (AMD EPYC).", "Together these used 13 vCPU-hours."]}}